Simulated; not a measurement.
{"formula": "Fe2Pd6Ge", "space_group": "Fmmm", "property": "band gap", "method": {"name": "HSE06, without phonons or spin–orbit coupling", "program": "dft", "known_error": "In our tests HSE06 closed several narrow gaps, of up to 0.3 eV, and an optical one of 0.75 eV. A zero can also be false where the real crystal has a lower symmetry."}, "notes": ["The remaining notes are on the crystal's structure and ground state.", "r²SCAN puts the magnetic metals Cr, Fe and Co too low in energy beside many of their compounds, so one that has been made can seem unstable, most of all where that element is among its competing phases.", "r²SCAN can give a metal moments that are too large, or that the real one lacks, and can choose the wrong order."], "caution": "The crystal's structure or ground state is in some doubt; see the notes after the results.", "structure": {"cell": {"a": 4.238, "b": 9.666, "c": 12.71}, "sites": [["Fe", "8i", 0, 0, 0.3311], ["Pd", "8h", 0, 0.3499, 0], ["Pd", "16m", 0, 0.1526, 0.166], ["Ge", "4a", 0, 0, 0]], "relaxed_in": "r²SCAN", "starting_structure": "a calculated one from the Alexandria database"}, "values": {"band_gap_eV": 0.0}, "ground_state": {"method": "r²SCAN", "program": "dft", "energy_above_hull_meV_per_atom": 40, "band_gap_eV": 0.0, "magnetic_order": "ferromagnetic"}, "notes_on_the_results": {"notes": ["Neither spin has a gap at the Fermi level in HSE06.", "The remaining notes are on the crystal's structure and ground state.", "The crystal's relaxation moved far from the starting structure."]}, "run_times": {"this_property": ["HSE06 single point with band energies (9 atoms, 162 k-points, bands at 11 k-points, spin-polarised): 76 s on 16 vCPUs (AMD EPYC).", "HSE06 single point (9 atoms, 162 k-points, spin-polarised): 63 s on 16 vCPUs (AMD EPYC).", "Together these used 37 vCPU-minutes."]}}